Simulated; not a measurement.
{"formula": "V5Ge3C", "space_group": "P6_3/mcm", "property": "orbital make-up of the electronic states", "method": {"name": "r²SCAN, with Löwdin's projections of the states", "program": "our DFT code", "known_error": "In our tests on 61 crystals, our DFT code and VASP agreed within 0.05 eV on a centre and 1 point on a share nine times in ten, but another choice of orbitals often changes a share by 10 to 60% of itself, and typically moves a centre by 0.1 eV, or by 0.3 for an early metal's d and 0.7 for a metal's p."}, "notes": ["Our DFT code projects the states on free atoms' orbitals, made orthogonal by Löwdin's method, and our own script averages over energy, so counts and shares are approximate.", "A shell's centre is the mean energy of the middle 80% of its filled states, over all its element's atoms, and its marks are the means around their 10% and 90% points. Its count includes its share of the bonds, so a formally empty shell has one too.", "Energies are from the Fermi level, and states are counted down to −17 eV. A shell may have gaps between its marks, so its centre is a mean and needn't be a level. Weight in a distant band can pull a mark far out, and the centre too.", "Densities of states are of both spins, and are converged to about 5%, except beside narrow peaks and in dips. Those at the Fermi level are averaged over about 0.1 eV, so beside a steep edge they take in its tail.", "The rest of the states lies in shells that aren't named, such as most elements' outer s, or in no orbital, as between the atoms. Most metals' empty p shells aren't projected on, so their neighbours' counts and shares take in part of that weight."], "caution": "The crystal's structure or ground state is in some doubt; see the notes after the results.", "values": {"filled_shells": {"V 3d": {"electrons_per_atom": 4.0, "centre_eV": -2.29, "lower_mark_eV": -5.8, "upper_mark_eV": -0.4}, "Ge 4s": {"electrons_per_atom": 1.4, "centre_eV": -9.72, "lower_mark_eV": -11.4, "upper_mark_eV": -6.1}, "Ge 4p": {"electrons_per_atom": 3.1, "centre_eV": -3.92, "lower_mark_eV": -7.1, "upper_mark_eV": -2.0}, "C 2p": {"electrons_per_atom": 3.2, "centre_eV": -4.61, "lower_mark_eV": -6.6, "upper_mark_eV": -2.3}}, "states_at_the_fermi_level_per_eV_per_atom": 0.6, "mean_states_per_eV_per_atom_in_ranges_from_the_fermi_level": {"−1.5 to 0 eV": 0.6, "−0.3 to 0 eV": 0.73, "0 to 0.3 eV": 0.63, "0 to 1.5 eV": 0.88}, "shares_at_the_fermi_level_percent": {"V 3d": 90, "Ge 4p": 4, "C 2p": 2, "the rest": 3}, "states_at_the_fermi_level_per_eV_per_atom_of_its_element": {"V 3d": 0.97, "Ge 4s": 0.008, "Ge 4p": 0.075, "C 2p": 0.089}}, "structure": {"cell": {"a": 7.216, "c": 5.069}, "sites": [["V", "4d", "1/3", "2/3", 0], ["V", "6g", 0.2252, 0, 0.25], ["Ge", "6g", 0.5942, 0, 0.25], ["C", "2b", 0, 0, 0]], "relaxed_in": "r²SCAN", "starting_structure": "a calculated one from the Open Quantum Materials Database"}, "ground_state": {"method": "r²SCAN", "program": "our DFT code", "energy_above_hull_meV_per_atom": 21, "magnetic_order": "antiferromagnetic"}, "notes_on_the_results": {"notes": ["Within 1.5 eV of the Fermi level the density of states, per eV and atom and averaged over about 0.1 eV, is highest (1.26) at the upper end of that range. Within 1.5 eV of the Fermi level it is lowest (0.35) at −0.60 eV.", "The remaining notes are on the crystal's structure and ground state.", "DFT often gives a metal weak moments that the real one lacks, so this one's may not be real."]}, "run_times": {"this_property": ["Our DFT code, r²SCAN single point with density of states (18 atoms, 252 k-points, 1,573-point k-mesh for the density of states, spin-polarised): 3.4 min on 32 vCPUs (AMD EPYC)."]}}